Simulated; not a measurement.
{"formula": "Zn3In2O6", "space_group": "P1", "property": "band gap under pressure", "method": {"name": "r²SCAN, from cells of slightly less and more volume with the shape and atoms relaxed, at 0 K", "program": "dft", "known_error": "In our tests of r²SCAN on nine mostly stiff crystals without moments, the gap's dE/d ln V was on average 1.0 eV from the measured one and its dE/dP 7 meV per GPa, though a soft crystal's error per GPa can be many times that."}, "notes": ["The remaining notes are on the crystal's structure and ground state.", "The gap of an oxide of Zn, Cd, In or tetravalent Sn in r²SCAN is often half the real one."], "caution": "Some of these results are doubtful; see the notes after them.", "structure": {"cell": {"a": 5.816, "b": 6.728, "c": 14.282, "alpha": 83.35, "beta": 85.96, "gamma": 90.04}, "sites": [["Zn", "1a", 0, 0, 0], ["Zn", "1a", -0.0005, 0.488, 0.01], ["Zn", "1a", 0.0608, 0.1035, 0.6078], ["Zn", "1a", 0.1931, 0.7892, 0.8185], ["Zn", "1a", 0.262, 0.8922, 0.4332], ["Zn", "1a", 0.2618, 0.3894, 0.4301], ["Zn", "1a", 0.5024, 0.2494, 1.0027], ["Zn", "1a", 0.5632, 0.338, 0.6098], ["Zn", "1a", 0.6986, 0.5472, 0.8173], ["Zn", "1a", 0.701, 0.0471, 0.8123], ["Zn", "1a", 0.7562, 0.6412, 0.4349], ["Zn", "1a", 0.7611, 0.1413, 0.4315], ["In", "1a", 0.061, 0.5842, 0.6258], ["In", "1a", 0.126, 0.6946, 0.2216], ["In", "1a", 0.1321, 0.1923, 0.2179], ["In", "1a", 0.2029, 0.2886, 0.8136], ["In", "1a", 0.5002, 0.7478, 1.0002], ["In", "1a", 0.5611, 0.8534, 0.6311], ["In", "1a", 0.6303, 0.4409, 0.2228], ["In", "1a", 0.6325, 0.9461, 0.2189], ["O", "1a", 0.0258, 0.0299, 0.8182], ["O", "1a", 0.031, 0.5566, 0.7855], ["O", "1a", 0.0887, 0.6281, 0.4737], ["O", "1a", 0.0873, 0.1336, 0.4677], ["O", "1a", 0.1611, 0.7468, 0.9673], ["O", "1a", 0.1743, 0.2596, 0.9685], ["O", "1a", 0.2102, 0.853, 0.6413], ["O", "1a", 0.2365, 0.318, 0.6514], ["O", "1a", 0.2832, 0.4263, 0.2924], ["O", "1a", 0.286, 0.9247, 0.2941], ["O", "1a", 0.4762, 0.7104, 0.1472], ["O", "1a", 0.4776, 0.214, 0.144], ["O", "1a", 0.5307, 0.7997, 0.796], ["O", "1a", 0.5497, 0.2984, 0.8111], ["O", "1a", 0.5856, 0.38, 0.4685], ["O", "1a", 0.5874, 0.8835, 0.4761], ["O", "1a", 0.6736, 0.0131, 0.9688], ["O", "1a", 0.6848, 0.5021, 0.9657], ["O", "1a", 0.7087, 0.5777, 0.6396], ["O", "1a", 0.7393, 0.1047, 0.6496], ["O", "1a", 0.7814, 0.6776, 0.2956], ["O", "1a", 0.786, 0.1729, 0.2932], ["O", "1a", 0.9738, 0.4625, 0.1477], ["O", "1a", 0.9788, 0.9605, 0.1428]], "relaxed_in": "r²SCAN", "starting_structure": "a calculated one from the Materials Project"}, "values": {"gap_slope_with_pressure_meV_per_GPa": null, "gap_slope_with_log_volume_eV": null, "least_direct_gap_slope_with_log_volume_eV": null, "hydrostatic_bulk_modulus_GPa": 144}, "ground_state": {"method": "r²SCAN", "program": "dft", "energy_above_hull_meV_per_atom": 42, "band_gap_eV": 1.22, "magnetic_order": "none"}, "notes_on_the_results": {"notes": ["With 2% less and more volume (steps of 0.02 in ln V), and the shape and atoms relaxed, the pressure changes by +3.02 and −2.76 GPa, which is a bulk modulus of 144 GPa. Each 1% of volume changes a by 0.23%, b by 0.23% and c by 0.53%, and the angles too.", "The r²SCAN gap changes by +40 meV when squeezed and by −29 meV when stretched. Those make no single slope. The squeezed side alone gives a dE/d ln V of −2.01 eV and the stretched side −1.47, and neither counts as a result.", "The least direct gap changes by +40 meV when squeezed and by −28 meV when stretched. Those make no single slope. The squeezed side alone gives a dE/d ln V of −2.01 eV and the stretched side −1.42, and neither counts as a result."]}, "run_times": {"this_property": ["r²SCAN relaxation in a fixed cell, 9 runs (44 atoms, 80 k-points): from 78 s to 5.2 min (both of those: 5 steps) on 16 vCPUs, summing to 25 min.", "r²SCAN single point with band energies, 3 runs (44 atoms, 24 k-points, bands at 40 k-points): 17 to 23 s each on 16 vCPUs (AMD EPYC), summing to 57 s.", "Together these used 6.9 vCPU-hours."]}}